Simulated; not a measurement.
{"formula": "Li2Rh3B2", "space_group": "Pbam", "property": "optical response and colour of a metal", "method": {"name": "r²SCAN", "program": "dft", "known_error": "In our tests on 21 metals, its reflectance near 633 nm missed the measured one by 4 percentage points in the median, but by 19 to 28 in copper, TiN and AuAl₂, and in an earlier test by 38 in VN."}, "notes": ["The spectrum is that of independent particles, without local fields or spin–orbit coupling. The free electrons' damping isn't calculated, but taken as 0.1 eV. The transitions between bands are smeared by 0.1 eV, and their lifetimes, which would smooth peaks and dips, are left out.", "A reflectance is a flat surface's at normal incidence, and the colour is that of its mirror reflection in daylight. They and ε are means over polarisations. The film is free-standing and has that mean ε, and the sunlight is AM1.5G. The sphere is far smaller than the wavelength, and a value for a range is a mean over photon energy.", "The lowest plasmon is taken as the first energy at which ε₁ rises through zero with an ε₂ under 2, or under 5 if that zero is sharp. The strongest peak of energy loss can lie far higher. Over 8 eV ε₁ often grazes zero, so the plasmon can be many eV wide, and another zero could have counted. Its energy hasn't been tested against measurement."], "structure": {"cell": {"a": 5.753, "b": 9.461, "c": 2.828}, "sites": [["Li", "4g", 0.161, 0.4256, 0], ["Rh", "2b", 0, 0, 0.5], ["Rh", "4h", 0.1664, 0.7216, 0.5], ["B", "4g", 0.0631, 0.1688, 0]], "relaxed_in": "r²SCAN", "starting_structure": "a calculated one from the Materials Project"}, "values": {"unscreened_plasma_energy_of_free_electrons_eV": 3.88, "least_unscreened_plasma_energy_over_polarisations_eV": 3.52, "polarisation_of_plasmon_and_onset": "along c", "lowest_plasmon_eV": 17.51, "interband_onset_eV": null, "reflectance_percent": {"450 nm": 42, "550 nm": 49, "633 nm": 49, "650 nm": 49}, "permittivity_at_633_nm": {"ε1": 3.3, "ε2": 17}, "interband_ε2": {"0.5 eV": 36, "0.75 eV": 24, "1 eV": 25, "1.25 eV": 19, "1.5 eV": 19, "2 eV": 17, "3 eV": 9.9, "5 eV": 8.1}, "colour_CIELAB": {"L*": 75, "a*": -2, "b*": 7, "C*": 7}, "sunlight_absorbed_by_an_opaque_piece_percent": 48, "daylight_through_a_10_nm_film_percent": 28, "width_of_hyperbolic_range_eV": 0.0, "absorption_of_a_small_sphere_in_water_um2_per_um3": {"400 to 700 nm": 18, "700 to 1350 nm": 6.7}, "mean_interband_ε2_from_800_to_2500_nm": 24}, "ground_state": {"method": "r²SCAN", "program": "dft", "energy_above_hull_meV_per_atom": 0, "magnetic_order": "none"}, "notes_on_the_results": {"notes": ["The free electrons' plasma energy is 3.88 eV (3.7 along a, 3.5 along b and 4.4 along c). The plasmon is given for light polarised along c, where the crystal conducts best. That polarisation's ε₁ first rises through zero at 1.29 eV, but with an ε₂ of 11 that is too damped to count as a plasmon. The lowest zero that is sharp, or has little loss, is the plasmon at 17.51 eV.", "For light polarised along c, the ε₂ of the transitions between bands is already over 1 at 0.3 eV, the lowest energy that is looked at, so no onset is given. A clear window, in which it stays under 1 just above the plasmon, is looked for only where the plasmon lies under 5 eV.", "At 633 nm, by axis, ε is −0.54 + 17i along a, 0.11 + 16i along b and 10 + 18i along c. Depending on the polarisation, it reflects 52% along a, 50% along b and 47% along c, a contrast of 5 points.", "The absorption of a small sphere of it in water has no strong, clear peak between 0.5 and 5 eV, but rises to 55 μm² per μm³ by 5 eV. The sphere's plasmon needs ε₁ near −3.5 and a small ε₂.", "From 4.61 eV to 6.08 eV, ε₁ is negative for one polarisation and positive for another, and that is the widest of several such stretches. But to count as hyperbolic it has to be larger in size than ε₂ in both, and no such range is 0.05 eV wide. Within that stretch it comes nearest at 5.84 eV, where ε is 0.68 + 5.9i along a, −0.45 + 5.6i along b and −0.71 + 6.6i along c."]}, "run_times": {"this_property": ["r²SCAN single point with independent-particle optics (14 atoms, 396 k-points, 81 empty bands): 51 min on 4 vCPUs (AMD EPYC)."]}}